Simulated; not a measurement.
{"formula": "Tl4AgNp3O12", "space_group": "Im-3m", "property": "orbital make-up of the electronic states", "method": {"name": "r²SCAN+U (U = 1 eV on Np), with Löwdin's projections of the states", "program": "dft", "known_error": "We haven't tested it with a U on an f shell, and without a U another choice of orbitals often changes a share by 10 to 60% of itself, and typically moves a centre by 0.1 eV, or by 0.3 for an early metal's d and 0.7 for a metal's p."}, "notes": ["The DFT code projects the states on free atoms' orbitals, made orthogonal by Löwdin's method, and our own script averages over energy, so counts and shares are approximate.", "A shell's centre is the mean energy of the middle 80% of its filled states, over all its element's atoms, and its marks are the means around their 10% and 90% points. Its count includes its share of the bonds, so a formally empty shell has one too.", "What a shell has below the lowest energy that is counted, as in the 2s bands of N, O and F, is left out, so its count can be short.", "Energies are from the Fermi level, and states are counted down to −12 eV, or −17 for Tl 6s. A shell may have gaps between its marks, so its centre is a mean and needn't be a level. Weight in a distant band can pull a mark far out, and the centre too.", "The U lowers the filled states of the shell that it acts on and raises the empty ones, so these figures depend on its size.", "In reality the 5f states of Np are much changed by spin–orbit coupling and by correlation, which are left out, so their figures are only a rough guide.", "Densities of states are of both spins, and are converged to about 5%, except beside narrow peaks and in dips. Those at the Fermi level are averaged over about 0.1 eV, so beside a steep edge they take in its tail.", "The rest of the states lies in shells that aren't named, such as most elements' outer s, or in no orbital, as between the atoms. Most metals' empty p shells aren't projected on, so their neighbours' counts and shares take in part of that weight.", "The d shell of Np is wide enough to take in part of the neighbours' states, so its weight in the filled states and at the Fermi level can be too high.", "These states are calculated without spin–orbit coupling, which would split Tl 6p.", "The remaining notes are on the crystal's structure and ground state.", "The ground state's moments on neptunium are the spins alone, without the orbital moments that spin–orbit coupling brings. The real moments on neptunium, and their order, may be quite different, or they may vanish.", "r²SCAN+U can choose the wrong magnetic order, or give one to a crystal that really has none."], "caution": "The crystal's structure or ground state is in some doubt; see the notes after the results.", "structure": {"cell": {"a": 8.611}, "sites": [["Tl", "8c", 0.25, 0.25, 0.25], ["Ag", "2a", 0, 0, 0], ["Np", "6b", 0, 0.5, 0.5], ["O", "12d", 0.25, 0, 0.5], ["O", "12e", 0.2782, 0, 0]], "relaxed_in": "r²SCAN+U (U = 1 eV on Np)", "starting_structure": "a calculated one from the Alexandria database"}, "values": {"filled_shells": {"Tl 6s": {"electrons_per_atom": 1.8, "centre_eV": -2.59, "lower_mark_eV": -5.1, "upper_mark_eV": -0.4}, "Tl 6p": {"electrons_per_atom": 0.5, "centre_eV": -3.01, "lower_mark_eV": -4.7, "upper_mark_eV": -1.1}, "Ag 4d": {"electrons_per_atom": 9.6, "centre_eV": -2.37, "lower_mark_eV": -4.1, "upper_mark_eV": -0.9}, "Np 6d": {"electrons_per_atom": 1.7, "centre_eV": -3.87, "lower_mark_eV": -5.2, "upper_mark_eV": -2.1}, "Np 5f": {"electrons_per_atom": 3.6, "centre_eV": -1.74, "lower_mark_eV": -3.4, "upper_mark_eV": -0.5}, "O 2p": {"electrons_per_atom": 4.5, "centre_eV": -2.42, "lower_mark_eV": -4.4, "upper_mark_eV": -0.8}}, "states_at_the_fermi_level_per_eV_per_atom": 0.28, "mean_states_per_eV_per_atom_in_ranges_from_the_fermi_level": {"−1.5 to 0 eV": 0.89, "−0.3 to 0 eV": 0.25, "0 to 0.3 eV": 0.16, "0 to 1.5 eV": 0.033}, "shares_at_the_fermi_level_percent": {"O 2p": 47, "Ag 4d": 21, "Np 5f": 18, "Tl 6s": 7, "Tl 6p": 1, "the rest": 7}, "states_at_the_fermi_level_per_eV_per_atom_of_its_element": {"Tl 6s": 0.094, "Tl 6p": 0.01, "Ag 4d": 1.14, "Np 6d": 0.008, "Np 5f": 0.32, "O 2p": 0.21}}, "ground_state": {"method": "r²SCAN+U", "program": "dft", "energy_above_hull_meV_per_atom": 48, "magnetic_order": "antiferromagnetic"}, "notes_on_the_results": {"notes": ["Within 1.5 eV of the Fermi level the density of states, per eV and atom and averaged over about 0.1 eV, is highest (1.44) at −0.80 eV. Within 1.5 eV of the Fermi level it is lowest (0.000) at +1.05 eV.", "The remaining notes are on the crystal's structure and ground state.", "The electrons with a U may settle in several states, and this is the lowest that a search found in this cell.", "The ground state's Fermi level lies about 0.2 eV below a gap of about 1.7 eV, with 2 holes between them for every 40 atoms. A functional without exact exchange, or a high symmetry, can spread out a carrier that the real crystal traps.", "The crystal comes out as a metal with its U, which suits insulators: a U favours moments, and an order of charges or orbitals that would open a gap can be missed."]}, "run_times": {"this_property": ["r²SCAN+U single point with density of states (40 atoms, 4×4×4 k-mesh, 8×8×8 k-mesh for the density of states, spin-polarised): 2.4 min on 16 vCPUs (Intel Xeon)."]}}